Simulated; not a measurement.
{"formula": "In2Sn2Se5", "space_group": "C2/m", "property": "band gap under pressure", "method": {"name": "r²SCAN+rVV10, from cells of slightly less and more volume with the shape and atoms relaxed, at 0 K", "program": "dft", "known_error": "In our tests of r²SCAN on nine mostly stiff crystals without moments, the gap's dE/d ln V was on average 1.0 eV from the measured one and its dE/dP 7 meV per GPa, though a soft crystal's error per GPa can be many times that."}, "notes": ["Its molecules, chains or layers are only weakly bound to one another, so the modulus, and any slope per GPa, is rough.", "The slopes leave out spin–orbit coupling, which can change them."], "caution": "The crystal's structure or ground state is in some doubt; see the notes after the results.", "structure": {"cell": {"a": 18.473, "b": 4.16, "c": 6.776, "beta": 95.72}, "sites": [["In", "4i", 0.1352, 0, 0.8909], ["Sn", "4i", 0.4403, 0, 0.6651], ["Se", "2a", 0, 0, 0], ["Se", "4i", 0.1454, 0, 0.5214], ["Se", "4i", 0.3218, 0, 0.8949]], "relaxed_in": "r²SCAN+rVV10", "starting_structure": "a calculated one from the Alexandria database"}, "values": {"gap_slope_with_pressure_meV_per_GPa": -98.6, "gap_slope_with_log_volume_eV": 2.31, "least_direct_gap_slope_with_log_volume_eV": 2.31, "hydrostatic_bulk_modulus_GPa": 23.4}, "ground_state": {"method": "r²SCAN+rVV10", "program": "dft", "energy_above_hull_meV_per_atom": 63, "band_gap_eV": 0.09, "band_gap_with_spin_orbit_eV": 0.06, "magnetic_order": "none"}, "notes_on_the_results": {"notes": ["With 1% less and more volume (steps of 0.01 in ln V), and the shape and atoms relaxed, the pressure changes by +0.24 and −0.22 GPa, which is a bulk modulus of 23.4 GPa. Each 1% of volume changes a by 0.78%, b by 0.12% and c by 0.08%, and the angles too.", "The r²SCAN+rVV10 gap changes by −23 meV when squeezed and by +23 meV when stretched, so dE/d ln V is 2.31 eV and dE/dP is −98.6 meV per GPa.", "The gap stays direct, so the least direct gap has nearly the same slope.", "The remaining notes are on the crystal's structure and ground state.", "In r²SCAN+rVV10, a gap as narrow as this crystal's is often half the real one, or less."]}, "run_times": {"this_property": ["r²SCAN+rVV10 relaxation in a fixed cell, 7 runs (9 atoms, 360 k-points): from 13 s (1 step) to 40 s (5 steps) on 16 vCPUs (AMD EPYC), summing to 3.5 min.", "r²SCAN+rVV10 single point with band energies, 2 runs (9 atoms): 8 s (135 k-points, bands at 156 k-points) and 14 s (200 k-points, bands at 254 k-points) on 16 vCPUs (AMD EPYC).", "Together these used 62 vCPU-minutes."]}}